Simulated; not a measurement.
{"formula": "IrAu3Zn4", "space_group": "P4/mmm", "property": "Bader charges", "method": {"name": "r²SCAN, with Bader's analysis of the density", "program": "our DFT code", "known_error": "In our tests on over 100 crystals, our DFT code's and VASP's mean charges of an element differed by 0.01 e in the median, and by about 0.3 e at most, in perchlorates, where our DFT code's match a calculation with all the electrons."}, "notes": ["Sites are numbered by element in the order of the structure's list, and are given only where an element's atoms differ by 0.05 e or more.", "A Bader charge is not an oxidation state: in a salt it's usually smaller, and in an alloy it also counts how the atoms share the space.", "Our own script averages the atoms' charges, and gives any maximum of the density on a bond between two like atoms of a non-metal or metalloid to those atoms.", "Electrons between the atoms, as in an electride, count as an atom's unless the density has a maximum there.", "The values leave out spin–orbit coupling."], "structure": {"cell": {"a": 3.089, "c": 12.617}, "sites": [["Ir", "1a", 0, 0, 0], ["Au", "1b", 0, 0, 0.5], ["Au", "2g", 0, 0, 0.2415], ["Zn", "2h", 0.5, 0.5, 0.1121], ["Zn", "2h", 0.5, 0.5, 0.3712]], "relaxed_in": "r²SCAN", "starting_structure": "a calculated one from the Alexandria database"}, "values": {"mean_charges_e": {"Ir": -0.73, "Au": -0.59, "Zn": 0.63}, "charges_of_unlike_sites_e": {"Au1": -0.63, "Au2": -0.57}, "mean_basin_volumes_Å3": {"Ir": 18.4, "Au": 19.6, "Zn": 10.8}}, "ground_state": {"method": "r²SCAN", "program": "our DFT code", "energy_above_hull_meV_per_atom": 14, "magnetic_order": "none"}, "run_times": {"this_property": ["Our DFT code, r²SCAN single point with Bader charges (8 atoms, 726 k-points): 22 s on 4 vCPUs (AMD EPYC)."]}}